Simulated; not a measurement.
{"formula": "Mn2NiGe", "space_group": "F-43m", "property": "relaxed structure and formation energy", "method": {"name": "r²SCAN", "program": "dft", "known_error": "On magnetic metals in our tests, it missed measured formation enthalpies by 0.08 eV per atom and volumes by 2% on average. Its competing phases and elements may have used any of our builds. Put on one zero, their energies agreed within 0.13 meV per atom in nine of ten, but about one magnetic run in fifty ended in another state."}, "notes": ["A learned potential took the relaxation's first steps, and DFT finished it. No distortion of lower symmetry was looked for, except any that an order of spins or orbitals brings, so the crystal may be unstable against one.", "The hull is built from a list of measured and predicted phases of these elements, in the same method. Most of those were relaxed by a learned potential and then loosely by DFT, which in a few left the potential's cell as it was.", "In our tests the cohesive energies of 22 transition metals missed by 0.4 eV per atom on average, and a compound carries its elements' errors in proportion.", "The states at the Fermi level are averaged over about 0.1 eV.", "A label such as Mn1 counts that element's sites, in the structure's order.", "The formation energy is relative to antiferromagnetic δ-Mn (lower in r²SCAN than its usual form), ferromagnetic fcc Ni and diamond Ge.", "Our list of phases has no other structure of this formula, so none was compared.", "r²SCAN can give a metal moments that are too large, or that the real one lacks, and can choose the wrong order.", "r²SCAN's large moments on Mn made several metals' volumes over 5% too large in our tests."], "values": {"formation_energy_eV_per_atom": -0.191, "energy_above_hull_meV_per_atom": 77, "cohesive_energy_eV_per_atom": 3.94, "band_gap_eV": 0.0, "states_at_fermi_level_per_eV_per_atom": 0.52, "unenhanced_sommerfeld_coefficient_mJ_per_K2_per_mol_of_atoms": 1.24, "density_g_per_cm3": 7.76, "volume_Å3_per_atom": 12.9, "magnetic_order": "ferrimagnetic", "kind_of_order_is_decided_in_this_method": true, "net_moment_μB_per_formula_unit": 0.47, "dimensions_of_bonding": 3, "is_polar": false, "nearest_neighbours_Å": {"Mn–Ge": 2.56, "Mn–Mn": 2.56, "Mn–Ni": 2.56}, "neighbours": {"Mn1": "4 Mn at 2.56 Å, 4 Ge at 2.56 Å and 6 Ni at 2.96 Å", "Mn2": "4 Mn at 2.56 Å, 4 Ni at 2.56 Å and 6 Ge at 2.96 Å", "Ni": "10 Mn (4 at 2.56 and 6 at 2.96 Å) and 4 Ge at 2.56 Å", "Ge": "10 Mn (4 at 2.56 and 6 at 2.96 Å) and 4 Ni at 2.56 Å"}, "lowest_mixture_of_other_formulas": [{"formula": "MnNiGe", "space_group": "P-62m", "share_of_atoms": 0.45, "formation_energy_eV_per_atom": -0.334, "structure_is_from": "our own calculations"}, {"formula": "Mn5Ge2", "space_group": "Ibam", "share_of_atoms": 0.35, "formation_energy_eV_per_atom": -0.169, "structure_is_from": "the Materials Project"}, {"formula": "MnNi", "space_group": "Pm-3m", "share_of_atoms": 0.2, "formation_energy_eV_per_atom": -0.292, "structure_is_from": "the Materials Project"}], "energy_above_that_mixture_meV_per_atom": 77}, "structure": {"cell": {"a": 5.91}, "sites": [["Mn", "4a", 0, 0, 0], ["Mn", "4c", 0.25, 0.25, 0.25], ["Ni", "4b", 0.5, 0.5, 0.5], ["Ge", "4d", 0.75, 0.75, 0.75]], "relaxed_in": "r²SCAN", "before_relaxation": {"source": "a calculated one from the Open Quantum Materials Database", "space_group": "F-43m", "cell": {"a": 5.796}, "sites": [["Mn", "4a", 0, 0, 0], ["Mn", "4c", 0.25, 0.25, 0.25], ["Ni", "4b", 0.5, 0.5, 0.5], ["Ge", "4d", 0.75, 0.75, 0.75]]}}, "run_times": {"relaxation_and_ground_state": ["The learned potential PET-OMat, first guess at the structure, which DFT may not use (4 atoms): 6 s on 4 vCPUs (AMD EPYC).", "r²SCAN single point, 3 runs (4 atoms, spin-polarised): from 9 s to 16 s (both of those: 6×6×6 k-mesh) on 4 vCPUs (Intel Xeon), summing to 38 s.", "r²SCAN relaxation, 3 runs (4 atoms, 9×9×9 k-mesh, spin-polarised): from 13 s to 17 s (both of those: 5 steps) on 4 vCPUs (Intel Xeon), summing to 45 s.", "r²SCAN relaxation, 5 runs (spin-polarised): from 9 s (4 atoms, 16×16×16 k-mesh, 4 steps) to 35 s (8 atoms, 392 k-points, 14 steps) on 16 vCPUs (Intel Xeon), summing to 76 s.", "r²SCAN single point, 19 runs (spin-polarised, light settings): from 7 s (4 atoms, 9×9×9 k-mesh) to 53 s (16 atoms, 216 k-points) on 4 vCPUs (Intel Xeon), summing to 5.5 min.", "r²SCAN single point (16 atoms, 216 k-points, spin-polarised, light settings): 29 s on 16 vCPUs (Intel Xeon).", "r²SCAN single point with band energies (4 atoms, 16×16×16 k-mesh, bands at 145 k-points, spin-polarised): 25 s on 4 vCPUs (Intel Xeon).", "Together these used 58 vCPU-minutes."]}}